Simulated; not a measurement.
{"formula": "La2MnCrO6", "space_group": "P-1", "property": "Bader charges", "method": {"name": "r²SCAN+U (U = 1.7 eV on Mn and 1 eV on Cr), with Bader's analysis of the density", "program": "our DFT code", "known_error": "In our tests on over 100 crystals, our DFT code's and VASP's mean charges of an element differed by 0.01 e in the median, and by about 0.3 e at most, in perchlorates, where our DFT code's match a calculation with all the electrons."}, "notes": ["Sites are numbered by element in the order of the structure's list, and are given only where an element's atoms differ by 0.05 e or more.", "A Bader charge is not an oxidation state: in a salt it's usually smaller, and in an alloy it also counts how the atoms share the space.", "Our own script averages the atoms' charges, and gives any maximum of the density on a bond between two like atoms of a non-metal or metalloid to those atoms.", "The remaining notes are on the crystal's structure and ground state.", "In our tests on oxides, the gap in r²SCAN with a U missed measured ones by 0.5 eV on average, and was about as often too wide as too narrow.", "r²SCAN+U can choose the wrong magnetic order, or give one to a crystal that really has none."], "values": {"mean_charges_e": {"La": 2.15, "Mn": 1.82, "Cr": 1.85, "O": -1.33}, "charges_of_unlike_sites_e": {"O1": -1.31, "O2": -1.36, "O3": -1.36, "O4": -1.31, "O5": -1.31, "O6": -1.31}, "mean_basin_volumes_Å3": {"La": 17.4, "Mn": 7.5, "Cr": 7.4, "O": 11.8}}, "structure": {"cell": {"a": 5.601, "b": 5.612, "c": 7.663, "alpha": 89.51, "beta": 89.57, "gamma": 86.42}, "sites": [["La", "2i", 0.0038, 0.5322, 0.2506], ["La", "2i", 0.4914, 0.0295, 0.2496], ["Mn", "1a", 0, 0, 0], ["Mn", "1h", 0.5, 0.5, 0.5], ["Cr", "1b", 0, 0, 0.5], ["Cr", "1e", 0.5, 0.5, 0], ["O", "2i", 0.0746, 0.013, 0.7537], ["O", "2i", 0.2085, 0.2673, 0.4604], ["O", "2i", 0.2306, 0.2941, 0.0388], ["O", "2i", 0.2792, 0.7878, 0.0393], ["O", "2i", 0.2836, 0.7759, 0.4593], ["O", "2i", 0.4269, 0.5158, 0.7461]], "relaxed_in": "r²SCAN+U (U = 1.7 eV on Mn and 1 eV on Cr)", "starting_structure": "a calculated one from the Materials Project"}, "ground_state": {"method": "r²SCAN+U", "program": "our DFT code", "energy_above_hull_meV_per_atom": 20, "magnetic_order": "antiferromagnetic"}, "run_times": {"this_property": ["Our DFT code, r²SCAN+U single point with Bader charges (40 atoms, 90 k-points, spin-polarised): 2.0 min on 16 vCPUs (AMD EPYC)."]}}